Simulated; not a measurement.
{"formula": "C14H8N2O6U", "space_group": "P-1", "property": "relaxed structure and formation energy", "method": {"name": "r²SCAN+rVV10", "program": "dft", "known_error": "On molecular and organic crystals with hydrogen in our tests, none with a Hubbard U, it put 14 formation energies 0.1 eV per atom below their measured enthalpies, and made volumes 5% too small, on average."}, "notes": ["The values with spin–orbit coupling rest on a further run, with no atom moved. All the others leave it out. With Pa to Cm we haven't tested the coupling's effect on the formation energy, which can differ much between functionals.", "The hull is built from a list of measured and predicted phases of these elements, in the same method. Most of those were relaxed by a learned potential and then loosely by DFT, which in a few left the potential's cell as it was.", "In our tests the cohesive energies of Th to Cm missed by up to 1 eV per atom.", "The formation energy leaves out zero-point energy, which matters with so much hydrogen.", "An organic compound can lie far above the hull and still keep, since its bonds change only over high barriers.", "The groups are judged by their atoms' distances, and leave out bonds to metals.", "A label such as H1 counts that element's sites, in the structure's order.", "The formation energy is relative to N₂ molecules, H₂ molecules, α-U, graphite and O₂ molecules.", "Our list of phases has no other structure of this formula, so none was compared.", "Uranium has no stable isotope, so this crystal is radioactive.", "The gap in r²SCAN+rVV10 is typically 20 to 30% too narrow, by our tests.", "With spin–orbit coupling a gap in r²SCAN+rVV10 is usually too narrow, so it needn't be nearer the real one than the gap without."], "structure": {"cell": {"a": 5.005, "b": 5.54, "c": 12.933, "alpha": 96.21, "beta": 92.63, "gamma": 109.87}, "sites": [["N", "2i", 0.4147, 0.061, 0.4974], ["H", "2i", 0.1331, 0.3634, 0.5091], ["H", "2i", 0.1017, 0.658, 0.667], ["H", "2i", 0.3228, 0.9122, 0.3089], ["H", "2i", 0.3534, 0.623, 0.153], ["U", "1a", 0, 0, 0], ["C", "2i", 0.2265, 0.5328, 0.671], ["C", "2i", 0.2431, 0.3708, 0.5842], ["C", "2i", 0.3618, 0.7075, 0.8594], ["C", "2i", 0.3751, 0.5363, 0.7655], ["C", "2i", 0.408, 0.2128, 0.5911], ["C", "2i", 0.4469, 0.7867, 0.3135], ["C", "2i", 0.4635, 0.6247, 0.2271], ["O", "2i", 0.0208, 0.764, 0.0796], ["O", "2i", 0.1716, 0.8099, 0.8603], ["O", "2i", 0.4555, 0.2528, 0.0632]], "relaxed_in": "r²SCAN+rVV10", "before_relaxation": {"source": "a measured one from the Crystallography Open Database", "space_group": "P-1", "cell": {"a": 5.137, "b": 5.611, "c": 12.944, "alpha": 95.95, "beta": 90.63, "gamma": 107.04}, "sites": [["N", "2i", 0.4104, 0.0543, 0.5011], ["H", "2i", 0.138, 0.361, 0.529], ["H", "2i", 0.151, 0.647, 0.677], ["H", "2i", 0.316, 0.873, 0.318], ["H", "2i", 0.329, 0.602, 0.174], ["U", "1a", 0, 0, 0], ["C", "2i", 0.2454, 0.5371, 0.6777], ["C", "2i", 0.2521, 0.372, 0.5916], ["C", "2i", 0.3966, 0.7223, 0.8596], ["C", "2i", 0.403, 0.5489, 0.7661], ["C", "2i", 0.4167, 0.2155, 0.5941], ["C", "2i", 0.4262, 0.7746, 0.3173], ["C", "2i", 0.4327, 0.6102, 0.2317], ["O", "2i", 0.0045, 0.7626, 0.0773], ["O", "2i", 0.2069, 0.8211, 0.8665], ["O", "2i", 0.4173, 0.2353, 0.0699]]}}, "values": {"formation_energy_eV_per_atom": -0.541, "energy_above_hull_meV_per_atom": 260, "cohesive_energy_eV_per_atom": 5.68, "band_gap_eV": 1.37, "gap_is_direct": false, "least_direct_gap_eV": 1.43, "density_g_per_cm3": 2.68, "volume_Å3_per_atom": 10.77, "magnetic_order": "none", "formation_energy_with_spin_orbit_eV_per_atom": -0.544, "band_gap_with_spin_orbit_eV": 1.25, "least_direct_gap_with_spin_orbit_eV": 1.28, "covalent_groups_of_non_metals_per_formula_unit": {"C14H8N2O4": 1}, "dimensions_of_bonding": 2, "is_polar": false, "nearest_neighbours_Å": {"H–C": 1.08, "C–O": 1.26, "N–N": 1.26, "C–C": 1.38, "U–O": 1.78}, "neighbours": {"N": "1 N at 1.26 Å and 1 C at 1.41 Å (N–N–C 114°)", "H1, H2, H3 and H4": "1 C at 1.08 Å", "U": "6 O (2 at 1.78, 2 at 2.29 and 2 at 2.34 Å, the nearest two 180° apart) [UO₆ octahedron, uneven bonds]", "C1, C2, C6 and C7": "1 H at 1.08 Å and 2 C at 1.38 to 1.40 Å (C–C–C 119 to 120°)", "C3": "2 O at 1.26 and 1.27 Å (122° apart) and 1 C at 1.48 Å", "C4": "3 C (2 at 1.40 and 1 at 1.48 Å)", "C5": "2 C at 1.40 Å and 1 N at 1.41 Å", "O1": "1 U at 1.78 Å", "O2 and O3": "1 C at 1.26 to 1.27 Å and 1 U at 2.29 to 2.34 Å"}, "lowest_mixture_of_other_formulas": [{"formula": "(NH4)4UO2(CO3)3", "space_group": "C2/c", "share_of_atoms": 0.452, "formation_energy_eV_per_atom": -1.171, "structure_is_from": "the Materials Project"}, {"formula": "C", "share_of_atoms": 0.41}, {"formula": "UO2", "space_group": "Cmce", "share_of_atoms": 0.058, "formation_energy_eV_per_atom": -3.712, "structure_is_from": "our own calculations"}, {"formula": "NH3·H2O", "space_group": "Pbca", "share_of_atoms": 0.045, "formation_energy_eV_per_atom": -0.675}, {"formula": "NH4CH2O2N", "space_group": "Ibam", "share_of_atoms": 0.035, "formation_energy_eV_per_atom": -0.731, "structure_is_from": "the Materials Project"}], "energy_above_that_mixture_meV_per_atom": 260}, "measured": ["Measured at an unlisted temperature: a = 5.137 Å, b = 5.611 Å, c = 12.944 Å, α = 95.95°, β = 90.63° and γ = 107.04° (Mihalcea et al., Crystal Growth & Design, 2012; COD 4506790). The relaxed volume is 5.8% smaller. In the measured cell, the relaxed fractional coordinates put every atom but H within 0.22 Å of its measured place, and every H within 0.32 Å. A measured place of H is often rough, above all where it was found with X-rays, which hardly see H and put it too near the atom that it is bonded to.", "Measured: volume 11.43 Å³/atom (293 K, diffraction)."], "notes_on_the_results": {"notes": ["DFT reaches this structure both by itself and after a learned potential has taken the relaxation's first steps. No distortion of lower symmetry was looked for, except any that an order of spins or orbitals brings, so the crystal may be unstable against one.", "Its volume ends 6% smaller than in the measured structure from which it began. The calculation leaves out thermal and zero-point expansion.", "The strongest bonds, judged by their lengths, form layers, and the shortest contact between those is H–O at 2.28 Å. Between atoms other than H it is C–O at 2.88 Å.", "No moments survive from a start with parallel spins.", "The band gap is indirect, from a point near k = (0.3, 0.24, 0.27) to the zone-boundary point k = (0.5, −0.5, 0). The least direct gap lies at a point near k = (0.29, 0.28, −0.28). Here k is in the reciprocal axes of the conventional cell."]}, "run_times": {"relaxation_and_ground_state": ["The learned potential PET-OMat, first guess at the structure, which DFT may not use (31 atoms): 25 s on 4 vCPUs (Intel Xeon).", "r²SCAN+rVV10 single point, 3 runs (31 atoms): from 12 s (24 k-points) to 64 s (30 k-points, spin-polarised) on 16 vCPUs, summing to 2.1 min.", "r²SCAN+rVV10 relaxation, 5 runs (31 atoms): from 44 s (32 k-points, 2 steps) to 7.4 min (24 k-points, 30 steps) on 16 vCPUs, summing to 11 min.", "r²SCAN+rVV10 single point with band energies, 3 runs (31 atoms, 32 k-points): from 19 s (bands at 53 k-points) to 25 s (bands at 135 k-points) on 16 vCPUs (AMD EPYC), summing to 63 s.", "r²SCAN+rVV10+SOC single point with band energies, 2 runs (31 atoms, 24 k-points): 1.8 min (bands at 14 k-points) and 13 min (with a search for the band edges over many further k-points) on 16 vCPUs (AMD EPYC).", "Together these used 7.8 vCPU-hours."]}}